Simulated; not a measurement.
{"formula": "SrCaPt2", "space_group": "P-6m2", "property": "optical response and colour of a metal", "method": {"name": "r²SCAN", "program": "dft", "known_error": "In our tests on 21 metals, its reflectance near 633 nm missed the measured one by 4 percentage points in the median, but by 19 to 28 in copper, TiN and AuAl₂, and in an earlier test by 38 in VN."}, "notes": ["The spectrum is that of independent particles, without local fields or spin–orbit coupling. The free electrons' damping isn't calculated, but taken as 0.1 eV. The transitions between bands are smeared by 0.1 eV, and their lifetimes, which would smooth peaks and dips, are left out.", "A reflectance is a flat surface's at normal incidence, and the colour is that of its mirror reflection in daylight. They and ε are means over polarisations. The film is free-standing and has that mean ε, and the sunlight is AM1.5G. The sphere is far smaller than the wavelength, and a value for a range is a mean over photon energy. The dip is the lowest clear local minimum from 390 to 750 nm, and its place is only rough.", "The lowest plasmon is taken as the first energy at which ε₁ rises through zero with an ε₂ under 2, or under 5 if that zero is sharp. The strongest peak of energy loss can lie far higher."], "values": {"unscreened_plasma_energy_of_free_electrons_eV": 3.98, "least_unscreened_plasma_energy_over_polarisations_eV": 2.64, "polarisation_of_plasmon_and_onset": "along c", "lowest_plasmon_eV": 7.94, "interband_onset_eV": null, "reflectance_percent": {"450 nm": 35, "550 nm": 27, "633 nm": 37, "650 nm": 40}, "permittivity_at_633_nm": {"ε1": 0.3, "ε2": 4.9}, "dip_in_reflectance": {"wavelength_nm": 530, "reflectance_percent": 26}, "interband_ε2": {"0.5 eV": 25, "0.75 eV": 8.1, "1 eV": 6.2, "1.25 eV": 5.6, "1.5 eV": 5.7, "2 eV": 4.5, "3 eV": 7.8, "5 eV": 8.7}, "colour_CIELAB": {"L*": 61, "a*": 12, "b*": -7, "C*": 14}, "sunlight_absorbed_by_an_opaque_piece_percent": 55, "daylight_through_a_10_nm_film_percent": 61, "width_of_hyperbolic_range_eV": 0.0, "absorption_of_a_small_sphere_in_water_um2_per_um3": {"400 to 700 nm": 18, "700 to 1350 nm": 7.6}, "mean_interband_ε2_from_800_to_2500_nm": 8.0}, "structure": {"cell": {"a": 4.698, "c": 5.411}, "sites": [["Sr", "1a", 0, 0, 0], ["Ca", "1d", "1/3", "2/3", 0.5], ["Pt", "2i", "2/3", "1/3", 0.2536]], "relaxed_in": "r²SCAN", "starting_structure": "a calculated one from the Open Quantum Materials Database"}, "ground_state": {"method": "r²SCAN", "program": "dft", "energy_above_hull_meV_per_atom": 24, "magnetic_order": "none"}, "notes_on_the_results": {"notes": ["The free electrons' plasma energy is 3.98 eV (2.6 across c and 5.8 along c). The plasmon is given for light polarised along c, where the crystal conducts best. That polarisation's ε₁ first rises through zero at 2.30 eV, but with an ε₂ of 6.5 that is too damped to count as a plasmon. The lowest zero that is sharp, or has little loss, is the plasmon at 7.94 eV. By axis, the lowest plasmons are: none under 8 eV (a zero at 0.95 eV is too damped) across c and 7.94 eV (a zero at 2.30 eV is too damped) along c.", "Up to 8 eV, the mean ε₂ of the transitions between bands has local peaks of 8.8 at 3.4 eV and 11 at 4.7 eV. For light polarised along c, the ε₂ of the transitions between bands is already over 1 at 0.3 eV, the lowest energy that is looked at, so no onset is given. A clear window, in which it stays under 1 just above the plasmon, is looked for only where the plasmon lies under 5 eV.", "At 633 nm, by axis, ε is 3.5 + 4.9i across c and −6.0 + 4.7i along c. Depending on the polarisation, it reflects 23% across c and 65% along c, a contrast of 42 points.", "Between 0.5 and 5 eV, a small sphere of it in water absorbs with its most prominent peak at 2.09 eV, where its cross-section for each volume is 23 μm² per μm³ and ε is −3.7 + 4.8i for the polarisation that absorbs most. By 5 eV that cross-section has risen further, to 75. The sphere's plasmon needs ε₁ near −3.5 and a small ε₂.", "From 2.52 eV to 4.79 eV, ε₁ is negative for one polarisation and positive for another, and that is the widest of several such stretches. But to count as hyperbolic it has to be larger in size than ε₂ in both, and no such range is 0.05 eV wide. Within that stretch it comes nearest at 4.36 eV, where ε is 6.6 + 10i across c and −3.5 + 5.4i along c."]}, "run_times": {"this_property": ["r²SCAN single point with independent-particle optics (4 atoms, 648 k-points, 79 bands, k·p interpolation between the k-points): 49 s on 4 vCPUs (AMD EPYC)."]}}